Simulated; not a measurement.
{"material": "PtSe₂ on MoTe₂", "family": "stacked monolayers of transition-metal dichalcogenides", "design": {"first": "MoTe2", "second": "PtSe2"}, "what": "The band offsets of one monolayer on another. The barrier for an electron is the second sheet's conduction edge less the first's, and for a hole the first's valence edge less the second's. Where a sheet's two faces are of different elements, the one named last faces the other sheet. A polar sheet's free structure may be given either way up. No sheet's stability was tested. Structures are Cartesian, in Å.", "method": "Each free sheet is relaxed in r²SCAN+rVV10 within its structure type, after a rough relaxation in PBEsol. Its band edges against the vacuum are HSE06's, with r²SCAN's shift by spin–orbit coupling. A slightly strained common cell, relaxed in r²SCAN+rVV10, adds the dipole that joining makes. It stands for a twisted or incommensurate stack, on which the spacing and binding depend. The sheets' mixing of states and screening of each other are left out, as are excitons, and an alloy is one ordered cell. All is in VASP, without spin polarisation.", "check_against_measurements": {"summary": "Five measured barriers for electrons, all between dichalcogenides of Mo, W or Pt, were missed by 0.07 eV on average, and the difference between two that share a sheet by 0.13 eV, against 0.29 for predicting no change. Three are differences of excitons' energies that neglect their binding, so are probably too small (Baranowski 2017, Catanzaro 2023, Zhao 2024), one is converted from a valence offset (Li 2021, with Goryca 2019's gaps), and the only one from tunnelling spectra was missed by 0.26 eV (Zhang 2025). No polar sheet, no sheet of Zr, Hf or Pd, and no gap or binding energy was checked.", "properties": {"barrier for electrons": {"bar": "missed, with only five measured junctions and four independent changes, where it asks for six of each (their error in a change was 0.13 eV, against 0.29 for predicting none)", "least_change_taken_as_resolved": "0.3 eV"}}, "failed": {"barrier for holes": "an error in a change of 1.12 eV, against a bar of 0.35 and 1.07 for predicting no change, mostly through three doubtful measurements among nine"}}, "caution": "Some of these results are doubtful; see the notes after them.", "first": {"name": "MoTe2", "formula": "MoTe2", "structure_type": "trigonal prisms, like MoS₂", "edges_against_the_facing_vacuum_eV": {"r2SCAN": {"valence": -5.036, "conduction": -3.867}, "HSE06": {"valence": -5.216, "conduction": -3.713}, "HSE06_with_spin_orbit_shift": {"valence": -5.084, "conduction": -3.716}}, "edges_in_this_cell's_zone": ["K", "K"], "gap_eV": 1.367, "least_direct_gap_eV": 1.367, "vacuum_rise_from_far_to_facing_side_eV": 0.0, "before_relaxing": {"symbols": ["Te", "Mo", "Te"], "cell": [[3.5894, 0.0, 0.0], [-1.7947, 3.108512, 0.0], [0.0, 0.0, 17.58497]], "positions": [[0.0, 2.072341, 7.0], [0.0, 0.0, 8.792485], [0.0, 2.072341, 10.58497]]}, "relaxed": {"symbols": ["Te", "Mo", "Te"], "cell": [[3.542262, 0.0, 0.0], [-1.771131, 3.067689, 0.0], [0.0, 0.0, 17.591053]], "positions": [[-0.0, 2.045126, 7.0], [-0.0, 0.0, 8.795526], [-0.0, 2.045126, 10.591053]]}}, "second": {"name": "PtSe2", "formula": "PtSe2", "structure_type": "octahedra, like CdI₂", "edges_against_the_facing_vacuum_eV": {"r2SCAN": {"valence": -5.928, "conduction": -4.34}, "HSE06": {"valence": -6.099, "conduction": -4.167}, "HSE06_with_spin_orbit_shift": {"valence": -5.895, "conduction": -4.154}}, "edges_in_this_cell's_zone": ["Γ", "0.49 Å⁻¹ from Γ"], "gap_eV": 1.741, "least_direct_gap_eV": 2.075, "vacuum_rise_from_far_to_facing_side_eV": 0.0, "before_relaxing": {"symbols": ["Se", "Pt", "Se"], "cell": [[3.6608, 0.0, 0.0], [-1.8304, 3.170346, 0.0], [0.0, 0.0, 16.888908]], "positions": [[-0.0, 2.113564, 7.0], [0.0, 0.0, 8.444454], [1.8304, 1.056782, 9.888908]]}, "relaxed": {"symbols": ["Se", "Pt", "Se"], "cell": [[3.688999, 0.0, 0.0], [-1.844499, 3.194767, 0.0], [0.0, 0.0, 16.65252]], "positions": [[-0.0, 2.129845, 7.0], [-0.0, 0.0, 8.32626], [1.844499, 1.064922, 9.65252]]}}, "alignment": "type II, with electrons in PtSe₂ and holes in MoTe₂, 1.10 eV apart", "barriers_from_first_into_second_eV": {"electron": -0.271, "hole": 0.644}, "stack": {"principal_strains": [[0.0003, 0.0003], [-0.0003, -0.0003]], "spacing_A": 3.653, "rigid_binding_meV_per_A2": 16.06, "rise_of_second_sheet_by_the_dipole_eV": 0.167, "before_relaxing": {"symbols": ["Te", "Mo", "Te", "Te", "Mo", "Te", "Te", "Mo", "Te", "Te", "Mo", "Te", "Te", "Mo", "Te", "Te", "Mo", "Te", "Te", "Mo", "Te", "Te", "Mo", "Te", "Te", "Mo", "Te", "Te", "Mo", "Te", "Te", "Mo", "Te", "Te", "Mo", "Te", "Te", "Mo", "Te", "Se", "Pt", "Se", "Se", "Pt", "Se", "Se", "Pt", "Se", "Se", "Pt", "Se", "Se", "Pt", "Se", "Se", "Pt", "Se", "Se", "Pt", "Se", "Se", "Pt", "Se", "Se", "Pt", "Se", "Se", "Pt", "Se", "Se", "Pt", "Se", "Se", "Pt", "Se"], "cell": [[12.775438, 0.0, 0.0], [-6.387719, 11.063854, 0.0], [0.0, 0.0, 23.672573]], "positions": [[-1.474089, 8.794345, 7.0], [-2.948178, 10.212788, 8.795526], [-1.474089, 8.794345, 10.591053], [1.965452, 7.94328, 7.0], [0.491363, 9.361722, 8.795526], [1.965452, 7.94328, 10.591053], [5.404993, 7.092214, 7.0], [3.930904, 8.510657, 8.795526], [5.404993, 7.092214, 10.591053], [8.844535, 6.241148, 7.0], [7.370446, 7.659591, 8.795526], [8.844535, 6.241148, 10.591053], [-0.491363, 5.390083, 7.0], [-1.965452, 6.808525, 8.795526], [-0.491363, 5.390083, 10.591053], [2.948178, 4.539017, 7.0], [1.474089, 5.95746, 8.795526], [2.948178, 4.539017, 10.591053], [6.387719, 3.687951, 7.0], [4.91363, 5.106394, 8.795526], [6.387719, 3.687951, 10.591053], [9.82726, 2.836886, 7.0], [8.353171, 4.255328, 8.795526], [9.82726, 2.836886, 10.591053], [0.491363, 1.98582, 7.0], [-0.982726, 3.404263, 8.795526], [0.491363, 1.98582, 10.591053], [3.930904, 1.134754, 7.0], [2.456815, 2.553197, 8.795526], [3.930904, 1.134754, 10.591053], [7.370445, 0.283689, 7.0], [5.896356, 1.702131, 8.795526], [7.370445, 0.283689, 10.591053], [4.422268, 10.496477, 7.0], [9.335897, 0.851066, 8.795526], [4.422268, 10.496477, 10.591053], [-4.91363, 9.645411, 7.0], [0.0, 0.0, 8.795526], [-4.91363, 9.645411, 10.591053], [8.826959, 0.17, 16.672573], [9.891579, 2.013976, 15.346313], [7.76234, 2.013976, 14.020053], [5.6331, 5.701926, 16.672573], [6.69772, 7.545902, 15.346313], [4.568481, 7.545902, 14.020053], [5.6331, 2.013975, 16.672573], [6.697719, 3.857951, 15.346313], [4.56848, 3.857951, 14.020053], [-0.754619, 9.389878, 16.672573], [6.697719, 0.17, 15.346313], [4.56848, 0.17, 14.020053], [2.43924, 7.545902, 16.672573], [3.50386, 9.389878, 15.346313], [1.374621, 9.389878, 14.020053], [2.43924, 3.857951, 16.672573], [3.50386, 5.701927, 15.346313], [1.374621, 5.701927, 14.020053], [2.43924, 0.17, 16.672573], [3.50386, 2.013976, 15.346313], [1.374621, 2.013976, 14.020053], [-0.75462, 5.701926, 16.672573], [0.31, 7.545902, 15.346313], [-1.819239, 7.545902, 14.020053], [-0.75462, 2.013975, 16.672573], [0.31, 3.857951, 15.346313], [-1.819239, 3.857951, 14.020053], [5.6331, 9.389878, 16.672573], [0.31, 0.17, 15.346313], [10.956199, 0.17, 14.020053], [-3.948479, 7.545902, 16.672573], [-2.883859, 9.389878, 15.346313], [-5.013098, 9.389878, 14.020053], [8.826959, 3.857951, 16.672573], [-2.883859, 5.701927, 15.346313], [7.76234, 5.701927, 14.020053]]}, "relaxed": {"symbols": ["Te", "Mo", "Te", "Te", "Mo", "Te", "Te", "Mo", "Te", "Te", "Mo", "Te", "Te", "Mo", "Te", "Te", "Mo", "Te", "Te", "Mo", "Te", "Te", "Mo", "Te", "Te", "Mo", "Te", "Te", "Mo", "Te", "Te", "Mo", "Te", "Te", "Mo", "Te", "Te", "Mo", "Te", "Se", "Pt", "Se", "Se", "Pt", "Se", "Se", "Pt", "Se", "Se", "Pt", "Se", "Se", "Pt", "Se", "Se", "Pt", "Se", "Se", "Pt", "Se", "Se", "Pt", "Se", "Se", "Pt", "Se", "Se", "Pt", "Se", "Se", "Pt", "Se", "Se", "Pt", "Se"], "cell": [[12.775438, 0.0, 0.0], [-6.387719, 11.063854, 0.0], [0.0, 0.0, 23.90391]], "positions": [[-1.473429, 8.794792, 7.001954], [-2.945515, 10.215587, 8.794688], [-1.471589, 8.799876, 10.594701], [1.965349, 7.942661, 7.002279], [0.493182, 9.361347, 8.798791], [1.967122, 7.93841, 10.597709], [5.404857, 7.09155, 7.001235], [3.930716, 8.506228, 8.795427], [5.41145, 7.088355, 10.589643], [8.845304, 6.240506, 7.001806], [7.372969, 7.658384, 8.793856], [8.851469, 6.244963, 10.593452], [-0.491672, 5.39011, 7.002476], [-1.963015, 6.810368, 8.797791], [-0.492344, 5.391452, 10.599506], [2.948192, 4.539242, 7.002333], [1.473267, 5.956505, 8.798719], [2.94544, 4.539287, 10.598221], [6.387955, 3.687657, 7.002548], [4.913755, 5.103916, 8.798637], [6.389608, 3.68857, 10.59938], [9.827021, 2.836943, 7.002321], [8.353577, 4.255359, 8.7998], [9.825127, 2.834081, 10.597607], [0.490567, 1.986406, 7.001001], [-0.986019, 3.406079, 8.797493], [0.482588, 1.986046, 10.588373], [3.931177, 1.135075, 7.001751], [2.454417, 2.555023, 8.796851], [3.926405, 1.140731, 10.593112], [7.369959, 0.283666, 7.002615], [5.896732, 1.702882, 8.800161], [7.369437, 0.281309, 10.598776], [4.421546, 10.495818, 7.000794], [9.334061, 0.850031, 8.798032], [4.420785, 10.48774, 10.586144], [-4.913141, 9.645666, 7.0], [-0.002182, 0.000388, 8.792294], [-4.911937, 9.649327, 10.579596], [8.826985, 0.172239, 16.902294], [9.891772, 2.016479, 15.573924], [7.762163, 2.016236, 14.241742], [5.632037, 5.699895, 16.902006], [6.696158, 7.544458, 15.575241], [4.562089, 7.549365, 14.249037], [5.634214, 2.01377, 16.90391], [6.696966, 3.857167, 15.573608], [4.569981, 3.857419, 14.242506], [-0.753035, 9.389873, 16.901753], [6.698888, 0.170036, 15.573789], [4.573207, 0.166107, 14.247346], [2.438536, 7.546283, 16.900349], [3.502374, 9.390945, 15.573548], [1.372221, 9.393856, 14.242632], [2.440293, 3.856812, 16.901582], [3.502513, 5.701252, 15.572513], [1.37584, 5.703084, 14.241174], [2.441269, 0.169587, 16.901113], [3.506355, 2.013803, 15.573828], [1.383053, 2.015005, 14.250279], [-0.754781, 5.702043, 16.89944], [0.310569, 7.545843, 15.570083], [-1.821126, 7.539541, 14.24443], [-0.755262, 2.015929, 16.901542], [0.310609, 3.859319, 15.57133], [-1.817833, 3.859492, 14.242947], [5.632288, 9.390085, 16.901696], [0.310552, 0.171128, 15.576768], [10.956162, 0.177553, 14.253041], [-3.949614, 7.544613, 16.901432], [-2.882291, 9.38796, 15.574387], [-5.014401, 9.386678, 14.257626], [8.825249, 3.858187, 16.903733], [-2.884054, 5.701071, 15.573034], [7.757053, 5.697621, 14.246931]]}}, "notes_on_the_results": {"warnings": ["One barrier is too near zero for this method to settle the type of alignment."]}, "run_times": ["r²SCAN+rVV10 relaxation of a free sheet in VASP, on 9×9 k-points, 2 runs (3 atoms): 258 to 271 s each on 16 vCPUs (Intel Xeon).", "r²SCAN and HSE06 bands of a free sheet in VASP, on 18×18 k-points (3 atoms): 262 s on 16 vCPUs (Intel Xeon).", "r²SCAN bands of a free sheet with spin–orbit coupling in VASP, on 36×36 k-points (3 atoms): 440 s on 16 vCPUs (Intel Xeon).", "r²SCAN and HSE06 bands of a free sheet in VASP, on 12×12 k-points (3 atoms): 101 s on 16 vCPUs (AMD EPYC).", "r²SCAN bands of a free sheet with spin–orbit coupling in VASP, on 24×24 k-points (3 atoms): 111 s on 16 vCPUs (AMD EPYC).", "r²SCAN+rVV10 search for the stack's spacing in VASP, on 2×2 k-points (75 atoms): 1,066 s on 60 vCPUs (Intel Xeon).", "r²SCAN+rVV10 relaxation of the stack in VASP, on 2×2 k-points (75 atoms): 2,597 s on 60 vCPUs (Intel Xeon).", "r²SCAN+rVV10 energy and dipole of the stack in VASP, on 2×2 k-points (75 atoms): 1,399 s on 60 vCPUs (AMD EPYC).", "r²SCAN+rVV10 energy and dipole of the stack's lower sheet in VASP, on 2×2 k-points (39 atoms): 929 s on 60 vCPUs (Intel Xeon).", "r²SCAN+rVV10 energy and dipole of the stack's upper sheet in VASP, on 2×2 k-points (36 atoms): 225 s on 60 vCPUs (Intel Xeon)."]}